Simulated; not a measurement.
{"formula": "Sc6NbAl5", "space_group": "Immm", "property": "magnetic moments under pressure", "method": {"name": "r²SCAN, from cells of slightly less and more volume with the shape and atoms relaxed, at 0 K", "program": "dft", "known_error": "In our tests of r²SCAN on three strongly magnetic metals, the net moment's fall with pressure was within 12% of the measured one in two of them, but three times too small in YFe₂, and in 29 crystals whose d ln m/d ln V was 1 or more, another meta-GGA found no magnetic order in half, and typically differed by a factor of two in the rest."}, "notes": ["The remaining notes are on the crystal's structure and ground state.", "r²SCAN can give a metal moments that are too large, or that the real one lacks, and can choose the wrong order."], "caution": "The crystal's structure or ground state is in some doubt; see the notes after the results.", "structure": {"cell": {"a": 4.782, "b": 6.815, "c": 14.438}, "sites": [["Sc", "4g", 0, 0.2521, 0], ["Sc", "8l", 0, 0.2484, 0.3324], ["Nb", "2b", 0, 0.5, 0.5], ["Al", "2c", 0.5, 0.5, 0], ["Al", "4i", 0, 0, 0.1583], ["Al", "4j", 0.5, 0, 0.3336]], "relaxed_in": "r²SCAN", "starting_structure": "a calculated one from the Alexandria database"}, "values": {"log_moment_slope_with_log_volume": 0.91, "hydrostatic_bulk_modulus_GPa": 85.0}, "ground_state": {"method": "r²SCAN", "program": "dft", "energy_above_hull_meV_per_atom": 27, "magnetic_order": "antiferromagnetic", "kind_of_order_is_decided_in_this_method": false}, "notes_on_the_results": {"notes": ["With 2% less and more volume (steps of 0.02 in ln V), and the shape and atoms relaxed, in the same magnetic order, the pressure changes by +1.76 and −1.63 GPa, which is a bulk modulus of 85.0 GPa. Each 1% of volume changes a by 0.34%, b by 0.32% and c by 0.34%.", "The integral of the spin density's size, which is 0.13 μB per atom, changes by −1.79% when squeezed and by +1.84% when stretched, so d ln m/d ln V is 0.91.", "The remaining notes are on the crystal's structure and ground state.", "The magnetic order is undecided, since the lowest states are too close to rank with confidence."]}, "run_times": {"this_property": ["r²SCAN relaxation in a fixed cell, 9 runs (24 atoms, 240 k-points, spin-polarised): from 47 s (2 steps) to 89 s (3 steps) on 16 vCPUs (AMD EPYC), summing to 11 min."]}}